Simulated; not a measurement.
{"material": "amorphous C₆₀H₄₀ at 2.391 g/cm³", "nominal_atomic_percent": {"C": 60.0, "H": 40.0}, "how_its_cells_were_made": "Learned potentials (NEPs) cooled 6 melts of about 140 atoms (starting temperature 4000 K) at 8.8 to 140 K/ps, at the stated density. Of several coolings of each, the amorphous one of lowest energy was annealed by the learned potential PET-MAD. The amorphous ones were 6 from NEP89. VASP, in r²SCAN+rVV10 without spin, then relaxed each glass's atoms at 0 K. Springs hindered gas molecules from forming while it was hot. The density is an input. So fast a quench leaves far more dangling bonds than a real film has, and the composition may really crystallise or unmix.", "cell": "Number 5 of 6. One cell's values scatter about the glass's.", "atoms_in_the_cell": {"C": 84, "H": 56}, "structure": {"method": "A learned potential's quench, last relaxed in r²SCAN+rVV10 by our DFT code.", "cubic_cell_side_angstrom": 9.045, "positions_angstrom": {"C": [[6.35, 6.76, 8.61], [3.0, 2.73, 1.78], [5.35, 0.18, 0.85], [4.5, 5.02, 3.86], [4.97, 7.0, 5.46], [6.6, 8.81, 2.95], [0.79, 2.11, 1.2], [2.38, 6.45, 1.15], [2.6, 3.99, 8.73], [6.14, 3.64, 2.38], [2.25, 1.63, 1.12], [6.2, 5.45, 8.02], [3.24, 1.39, 3.84], [8.9, 0.1, 1.87], [8.82, 2.12, 0.1], [2.74, 1.81, 7.61], [5.8, 4.47, 1.18], [0.32, 5.89, 4.21], [3.28, 3.22, 7.63], [3.44, 3.9, 3.87], [6.33, 5.28, 6.69], [8.99, 6.48, 1.46], [0.06, 1.46, 2.36], [5.99, 4.42, 3.76], [4.28, 5.84, 2.56], [2.96, 5.29, 1.97], [8.52, 6.52, 5.19], [6.58, 3.96, 6.19], [1.18, 7.18, 1.52], [7.71, 2.86, 0.47], [6.62, 8.04, 7.84], [3.48, 5.29, 6.39], [0.41, 4.7, 6.96], [5.82, 1.2, 5.47], [2.24, 4.77, 3.24], [4.98, 7.88, 1.38], [6.11, 4.36, 8.91], [8.74, 6.98, 6.56], [8.04, 8.21, 7.09], [7.22, 6.34, 4.84], [6.21, 6.35, 5.78], [4.46, 1.14, 0.05], [8.41, 4.92, 3.52], [8.03, 2.05, 6.83], [2.94, 8.67, 6.38], [8.1, 1.8, 5.48], [6.83, 2.11, 4.76], [0.09, 0.98, 4.87], [4.37, 7.37, 2.69], [5.96, 0.82, 2.07], [7.87, 7.0, 1.96], [5.19, 6.73, 0.51], [7.53, 3.48, 1.81], [1.16, 8.5, 1.68], [6.84, 3.24, 8.5], [0.11, 0.02, 7.75], [8.79, 1.46, 7.89], [2.95, 1.15, 8.92], [1.68, 5.86, 4.07], [2.64, 6.64, 4.78], [2.32, 7.82, 5.36], [0.03, 5.09, 1.05], [3.18, 4.0, 1.07], [3.19, 7.9, 7.64], [5.47, 5.76, 1.6], [0.8, 1.5, 3.63], [7.98, 8.3, 2.62], [7.08, 3.03, 7.18], [3.42, 2.65, 3.03], [0.39, 6.14, 7.33], [6.43, 3.54, 4.92], [2.89, 3.94, 6.36], [5.79, 7.63, 2.66], [8.49, 4.35, 2.18], [3.95, 5.95, 5.08], [2.27, 0.36, 1.94], [2.05, 0.69, 3.36], [1.4, 3.9, 6.16], [3.03, 0.99, 6.39], [7.0, 5.56, 3.63], [6.6, 6.4, 2.42], [6.55, 0.0, 8.95], [2.95, 1.86, 5.2], [3.52, 3.23, 5.26]], "H": [[8.16, 1.95, 2.51], [4.26, 4.01, 0.89], [2.54, 5.0, 8.37], [1.05, 2.9, 6.35], [2.28, 7.71, 8.19], [1.65, 1.93, 7.53], [3.94, 8.35, 8.26], [5.11, 7.74, 4.7], [8.56, 4.58, 6.37], [4.28, 5.29, 7.11], [0.98, 8.93, 7.11], [5.53, 1.64, 6.42], [3.66, 7.92, 3.28], [6.25, 0.24, 5.7], [1.9, 2.1, 5.17], [1.97, 8.79, 3.88], [4.31, 6.4, 9.01], [5.17, 1.29, 2.63], [5.87, 8.27, 7.11], [7.25, 6.68, 0.16], [8.51, 0.26, 0.88], [0.42, 8.62, 8.68], [1.19, 4.05, 5.11], [1.05, 2.55, 3.8], [6.65, 1.56, 1.73], [8.46, 8.04, 3.57], [7.76, 8.77, 6.21], [6.77, 0.98, 8.58], [4.37, 3.24, 7.7], [7.35, 8.72, 0.54], [1.29, 8.08, 5.19], [4.61, 7.53, 6.31], [2.68, 5.9, 6.76], [0.84, 0.8, 5.63], [4.94, 1.02, 4.9], [2.54, 0.17, 8.83], [4.58, 3.18, 5.45], [6.58, 0.03, 3.98], [3.58, 6.94, 7.43], [8.47, 4.91, 0.17], [4.07, 0.7, 3.75], [4.82, 1.07, 8.07], [1.44, 4.1, 2.96], [8.38, 4.08, 4.23], [8.74, 9.02, 4.65], [0.21, 4.14, 7.87], [1.59, 3.61, 8.75], [3.22, 8.94, 1.81], [2.2, 6.12, 0.14], [4.77, 2.14, 0.36], [0.56, 6.43, 8.36], [5.52, 2.78, 2.45], [6.91, 1.87, 3.72], [1.04, 4.84, 0.8], [0.87, 3.15, 1.46], [3.12, 7.2, 1.04]]}}, "density": {"method": "It's an input.", "g_per_cm3": 2.39}, "pressure": {"method": "The static pressure at that density, in r²SCAN+rVV10 by our DFT code.", "known_error": "It was within 1.5 GPa of VASP's in 19 films. It depends on the quench, and isn't a prediction of a deposited film's stress.", "caution": "Some of these results are doubtful; see the notes after them.", "gpa": 25.8, "notes_on_the_results": {"caution": ["At this density the quenched network is strongly compressed, so the values below aren't those of a film that is free of stress."]}}, "thermal_conductivity": {"method": "Calculated by the harmonic theory of Allen and Feldman, in r²SCAN+rVV10 without spin, by our plane-wave PAW DFT code. That relaxed the cell's atoms again at its volume, to 0.003 eV/Å, and found its force constants by perturbation theory, at 500 eV and the k-point (¼, ¼, ¼). They were interpolated to 4×4×4 wavevectors. The long-ranged forces of the Born charges are left out in this cell, where the filled and empty levels at that k-point, which may be a defect's, lie within 0.5 eV, and the levels there are smeared by 0.05 eV. A mode's diffusivity sums its couplings to the others by the heat flux, and we gave that sum's delta function a Gaussian's standard deviation of 2.7 meV, which is four spacings of the lower half of the modes. The modes have Bose–Einstein statistics, and the structure is frozen at every temperature. Anharmonicity, the long free paths of sound waves, any electrons' heat and a film's interfaces are left out.", "known_error": "It failed its check, and can read far too low. For 17 films of silicon nitride, silicon and carbon at room temperature, it gave a median 0.7 of the measured value, and 0.4 to 1.0 for eight in ten. It told them apart no better than one constant does. Hydrogenated silicon came out at a third of the measured value, and a bulk diamond-like carbon at under a tenth. Three carbon films read 0.8 to 1.5 at room temperature, and 0.4 to 0.9 at 100 K.", "cautions": ["Some of these results are doubtful; see the notes after them."], "at_300_k_w_per_m_k": 1.44, "along_x_y_and_z_at_300_k_w_per_m_k": [1.23, 1.46, 1.63], "by_temperature_w_per_m_k": {"100 K": 0.399, "150 K": 0.7, "200 K": 0.982, "250 K": 1.23, "300 K": 1.44, "400 K": 1.77, "500 K": 2.01, "600 K": 2.17}, "notes_on_the_results": {"cautions": ["In this cell, halving or doubling the Gaussian changes the value at 100 K by 28%."]}}, "run_times": ["r²SCAN+rVV10 relaxation, perturbation theory and Allen–Feldman sums in our DFT code (140 atoms): 501 s on 16 vCPUs (AMD EPYC)."]}